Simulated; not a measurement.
{"formula": "AuPSe4", "space_group": "P-1", "property": "orbital make-up of the electronic states", "method": {"name": "r²SCAN+rVV10, with Löwdin's projections of the states", "program": "our DFT code", "known_error": "In our tests on 61 crystals, our DFT code and VASP agreed within 0.05 eV on a centre and 1 point on a share nine times in ten, but another choice of orbitals often changes a share by 10 to 60% of itself, and typically moves a centre by 0.1 eV, or by 0.3 for an early metal's d and 0.7 for a metal's p."}, "notes": ["Our DFT code projects the states on free atoms' orbitals, made orthogonal by Löwdin's method, and our own script averages over energy, so counts and shares are approximate.", "A shell's centre is the mean energy of the middle 80% of its filled states, over all its element's atoms, and its marks are the means around their 10% and 90% points. Its count includes its share of the bonds, so a formally empty shell has one too.", "Energies are from the valence-band top, and states are counted down to −12 eV, or −17 for P 3p and Se 4p. A shell may have gaps between its marks, so its centre is a mean and needn't be a level. Weight in a distant band can pull a mark far out, and the centre too.", "The shares of the highest filled and the lowest empty state are means over any states that are degenerate with them. Those within 0.3 eV can differ, since a flatter band nearby can outweigh that state.", "The rest of the states lies in shells that aren't named, such as most elements' outer s, or in no orbital, as between the atoms. Most metals' empty p shells aren't projected on, so their neighbours' counts and shares take in part of that weight.", "These states are calculated without spin–orbit coupling, which would split Au 5d and Se 4p."], "caution": "The crystal's structure or ground state is in some doubt; see the notes after the results.", "structure": {"cell": {"a": 6.006, "b": 7.305, "c": 8.067, "alpha": 82.4, "beta": 96.17, "gamma": 80.42}, "sites": [["Au", "1a", 0, 0, 0], ["Au", "1h", 0.5, 0.5, 0.5], ["P", "2i", 0.1959, 0.7225, 0.739], ["Se", "2i", 0.1219, 0.2545, 0.1452], ["Se", "2i", 0.1552, 0.7496, 0.4615], ["Se", "2i", 0.331, 0.9574, 0.8402], ["Se", "2i", 0.4295, 0.4465, 0.7984]], "relaxed_in": "r²SCAN+rVV10", "starting_structure": "a calculated one from the Open Quantum Materials Database"}, "values": {"filled_shells": {"Au 5d": {"electrons_per_atom": 9.3, "centre_eV": -4.58, "lower_mark_eV": -6.2, "upper_mark_eV": -3.0}, "P 3p": {"electrons_per_atom": 2.9, "centre_eV": null, "lower_mark_eV": null, "upper_mark_eV": -3.3}, "Se 4p": {"electrons_per_atom": 4.3, "centre_eV": -2.75, "lower_mark_eV": -6.4, "upper_mark_eV": -0.6}}, "shares_within_0.3_eV_of_the_valence_band_top_percent": {"Se 4p": 92, "Au 5d": 5, "P 3p": 1, "the rest": 2}, "shares_within_0.3_eV_of_the_conduction_band_bottom_percent": {"Se 4p": 71, "Au 5d": 19, "P 3p": 3, "the rest": 7}, "shares_of_the_highest_filled_state_percent": {"Se 4p": 91, "Au 5d": 7, "the rest": 2}, "shares_of_the_lowest_empty_state_percent": {"Se 4p": 66, "Au 5d": 17, "P 3p": 4, "the rest": 13}}, "ground_state": {"method": "r²SCAN+rVV10", "program": "our DFT code", "energy_above_hull_meV_per_atom": 0, "magnetic_order": "none"}, "notes_on_the_results": {"notes": ["Part of P 3p lies far down, among the s bands, which pull its lower mark down to −13.6 eV, and can pull its centre too, which comes out at −6.80 eV, so neither is given as a value.", "The remaining notes are on the crystal's structure and ground state.", "The crystal's relaxation moved far from the starting structure.", "At its size, the gap in r²SCAN+rVV10 is typically 20 to 40% too narrow, by our tests, and can be under half the real one."]}, "run_times": {"this_property": ["Our DFT code, r²SCAN+rVV10 single point with density of states (12 atoms, 80 k-points, 560-point k-mesh for the density of states): 54 s on 16 vCPUs (AMD EPYC)."]}}